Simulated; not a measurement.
{"formula": "Sr6CaHf(BO3)6", "space_group": "R-3", "property": "point defect", "of": {"defect": "Al on Hf's site"}, "method": {"name": "HSE06 supercell at one k-point, with the atoms held where r²SCAN left them after a search in PBEsol, and corrected for its size", "program": "VASP 6.6.1, with our DFT code for the band gap and the permittivities, and pydefect 0.10.1 for the correction", "known_error": "Only two deep acceptors' levels were checked, which were 0.06 and 0.13 eV deeper than measured; it binds localised holes less deeply than our study in r²SCAN, by up to 2 eV in the widest gaps."}, "notes": ["Charges from +1 to −1 were calculated, in a supercell of 128 atoms whose images lie 12.3 Å apart. There, at one mean-value k-point, away from Γ, VASP relaxed eight defect structures with PBEsol, and then, with r²SCAN, the best at each charge that the defect held. A relaxation stops, often at its first step in the second functional, once it is predicted to gain under 4 meV more in the first or 8 meV in the second, and that gain is counted. One that runs out of steps may have up to 50 meV left. The size correction (after Kumagai and Oba) uses a static permittivity of 11.5 to 11.7 by axis.", "Only the nearest neighbours are listed, so longer bonds may be left out.", "The remaining notes are on the crystal's structure and ground state.", "The gap in r²SCAN is typically 20 to 30% too narrow, by our tests."], "caution": "Some of these results are doubtful; see the notes after them.", "values": {"host_band_gap_eV": 6.46, "stable_charges": [0, -1], "further_charges_may_be_stable": true, "transition_levels": [{"charges": "0/-1", "above_valence_band_eV": 0.76, "below_conduction_band_eV": 5.71}]}, "structure": {"cell": {"a": 12.291, "c": 9.325}, "sites": [["Sr", "18f", 0.0362, 0.4666, 0.3128], ["Ca", "3a", 0, 0, 0], ["Hf", "3b", 0, 0, 0.5], ["B", "18f", 0.0597, 0.1961, 0.2376], ["O", "18f", 0.0068, 0.2641, 0.1906], ["O", "18f", 0.0345, 0.8669, 0.1538], ["O", "18f", 0.0437, 0.1587, 0.3825]], "relaxed_in": "r²SCAN", "starting_structure": "a calculated one from the Materials Cloud three-dimensional crystals database, as copied in the data set Massive Atomic Diversity"}, "ground_state": {"method": "r²SCAN", "program": "our DFT code", "energy_above_hull_meV_per_atom": 0, "magnetic_order": "none"}, "notes_on_the_results": {"notes": ["VASP then ran HSE06 on two of the defect's structures and on the perfect cell, with the atoms held. Those are the states that were stable in r²SCAN or might become so, and the hybrid hasn't tested any other charge. The valence-band top is the perfect cell's highest level, moved by r²SCAN's step from its k-point to the true top, and the gap of 6.5 eV is HSE06's by our DFT code. These values leave out spin–orbit coupling, which narrows the ground state's gap by 0.03 eV.", "As the Fermi level rises through the gap, the defect's charge goes from 0 to −1. (0/−1) lies 0.76 eV above the valence-band top and 5.71 eV below the conduction-band bottom. No positive state was found to be stable in the gap (but no starting structure put a second hole into the first one's distortion).", "Counting from the valence-band top, the study from r²SCAN's energies, in the same gap, has (0/−1) at 1.54 eV. That study's energy at a charge of 0 isn't plain r²SCAN's, whose self-interaction tends to spread a carrier. The trapped hole's energy is taken from its orbital, as calculated in the same structure without that carrier.", "At a charge of −1, it has 6 O at 1.93 Å, where Hf had 6 O at 2.06 Å. At a charge of 0, with one unpaired electron and 90% of the atoms' spin on two O, it has 6 O at 1.90 to 1.96 Å, where Hf had 6 O at 2.06 Å.", "With self-interaction taken out, the study in r²SCAN traps a hole 1.54 eV from the valence-band top, at a charge of 0. Methods can differ by half an eV or more on such a carrier, even on one structure.", "HSE06 often makes so wide a gap too narrow, by a few tenths of an eV or, in the widest, by over 2 eV, so levels may lie further from one edge or both than is given, and one just inside the true gap may be missed."]}, "run_times": {"this_property": ["Our DFT code, HSE06 single point with band energies (32 atoms, 3×3×3 k-mesh, bands at 1 k-point): 1.8 min on 16 vCPUs (AMD EPYC).", "Our DFT code, r²SCAN single point with band energies (32 atoms, 54 k-points, bands at 4 k-points): 8 s on 16 vCPUs (AMD EPYC).", "Our DFT code, r²SCAN DFPT Γ-point phonons, permittivity and Born charges with their ground state (32 atoms, 3×3×3 k-mesh, further k-points of its own for the field's response): 65 s on 16 vCPUs (AMD EPYC).", "pydefect, finite-size charge corrections, 13 runs: 2 to 6 s each on 4 vCPUs, summing to 35 s.", "Its runs, timed or not, include those on the perfect crystal, and the semilocal search for the defect's structures."]}}